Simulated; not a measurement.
{"formula": "Sc4GeTe4", "space_group": "C2/m", "property": "surface energy and work function", "of": {"face": "(1 0 1)", "termination": "Sc4GeTe4, with Sc4GeTe4 at 2.86 Å beneath it as cut"}, "method": {"name": "r²SCAN+rVV10 on a slab", "program": "dft", "known_error": "In our r²SCAN tests, work functions were 0.2 eV too low on average and up to 0.7 (37 faces of 16 crystals), and five elements' mean surface energies within 21% of measurement; compounds' are untested."}, "notes": ["The surface stress is rough: in our test on one face of a metal, it went from 0.8 to 1.9 N/m with the mesh and the thickness.", "The cut breaks 7.2 Sc–Te (2.88 to 2.95 Å) and 2.4 Sc–Ge (2.75 Å) bonds per nm², for the two new faces together.", "The slab is bare and stoichiometric. A learned potential (PET-OMat) chose its cut and starting positions, from which r²SCAN+rVV10 relaxed it. A reconstruction may have been missed, and no other thickness was tried.", "The values leave out spin–orbit coupling."], "values": {"surface_energy_J_per_m2": 0.62, "work_function_eV": 4.64, "tensile_surface_stress_averaged_over_directions_N_per_m": 0.8, "outer_atoms_move_out_from_slab_middle_A": {"Sc": {"least": -0.24, "greatest": -0.08}, "Te": {"least": 0.05, "greatest": 0.62}, "Ge": -0.01}}, "structure": {"cell": {"a": 13.596, "b": 4.059, "c": 10.013, "beta": 120.19}, "sites": [["Sc", "4i", 0.1911, 0, 0.2891], ["Sc", "4i", 0.4105, 0, 0.0923], ["Ge", "2a", 0, 0, 0], ["Te", "4i", 0.1949, 0, 0.799], ["Te", "4i", 0.3987, 0, 0.5968]], "relaxed_in": "r²SCAN+rVV10", "starting_structure": "a calculated one from the Alexandria database", "slab": {"atoms": 36, "thickness_A": 11.5, "surface_cell": {"a": 4.06, "b": 20.54, "gamma": 90.0}}}, "ground_state": {"method": "r²SCAN+rVV10", "program": "dft", "energy_above_hull_meV_per_atom": 3, "magnetic_order": "none"}, "notes_on_the_results": {"notes": ["Another cut of this face gives 0.67 J/m².", "The remaining notes are on the crystal's structure and ground state.", "Spin–orbit coupling takes the ground state's density of states at the Fermi level from 0.09 to 0.12 per eV per atom."]}, "run_times": {"this_property": ["The learned potential PET-OMat, first guess at the structure, which DFT may not use (9 atoms): 9 s on 4 vCPUs (Intel Xeon).", "The learned potential PET-OMat, screening and relaxations of candidate slabs, 3 runs (at most 112 atoms): from 37 s (1 face) to 2.3 min (18 faces) on 16 vCPUs, summing to 3.5 min.", "r²SCAN+rVV10 relaxation in a fixed cell, 4 runs (cell with vacuum): from 20 s (18 atoms, 81 k-points, 4 steps) to 1.7 min (36 atoms, 18 k-points, 5 steps) on 16 vCPUs (AMD EPYC), summing to 3.9 min.", "r²SCAN+rVV10 single point, 7 runs: from 28 s (18 atoms, 112 k-points, cell with vacuum) to 70 s (36 atoms, 42 k-points, cell with vacuum) on 16 vCPUs, summing to 5.2 min.", "r²SCAN+rVV10 single point with band energies (36 atoms, 42 k-points, bands at 15 k-points, cell with vacuum): 81 s on 16 vCPUs (AMD EPYC).", "Together these used 3.7 vCPU-hours.", "These runs were for 4 cuts of its faces together."]}}